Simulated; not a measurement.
{"series": "Interstitials in the middle of the oxide, in a stack of amorphous HfO₂ between TiN(001) electrodes with 5.2 more O per nm², by the element", "what_changes": "the element", "about": "These values are gathered from the members' own records, and the series may have further members that aren't given here. A pair of members is compared in the methods that have both. The methods disagree on it if two put it in opposite orders, each by more than any stated margin, and it's otherwise too close to tell if one is within that margin. Signs are counted likewise. A percentage is null where the mean size is within the margin. Agreement between methods doesn't show that they're right.", "quantities": [{"quantity": "the formation energy at the electrode's Fermi level, with atoms from their elements, in eV", "methods_and_checks": ["Plane-wave PAW DFT, with waves that fade out about a cutoff of 510 eV and end at 561, a shifted 2×2×1 k-mesh and 0.2 eV of Gaussian smearing, extrapolated to none. The meta-GGA r²SCAN relaxed all the atoms, and so did the screened hybrid HSE06 for a defect that was put over 3.5 Å into the oxide. The other values, with the meta-GGA LAK's and the GGA PBEsol's, are single points on r²SCAN's structures. Each functional's last run had a search for lower electronic states, and a free spin unless a note says otherwise. A hybrid gives the oxide the widest gap of these, and is the least suited to the metal. Against 10 measured barriers for electrons, in stacks with stoichiometric interfaces, HSE06 was 1.34 eV off on average (42% of their size), mostly too low. That failed our check, as it did no better between like cases than predicting no change. Against 8 measured barriers for electrons, in stacks with oxidised interfaces, HSE06 was 0.80 eV off on average (25% of their size), mostly too low. That failed our check, as it did no better between like cases than predicting no change. A defect's shift of the barrier had the measured sign in 9 of 9 cases in HSE06, as a median over sites, though 7 of those medians were under 0.1 eV. No formation energy or size of a shift was checked. The cell is neutral, so any charge on the defect comes from the electrodes, whose Fermi level sets it. Every value is for this cell's 8.6 × 10¹³ defects per cm², with no correction to a lone defect. Inside the oxide that density favours smaller charges, lowers a positive defect's levels and raises a negative one's. No value has vibrations or temperature. In r²SCAN this glass's bands lie about 0.3 eV higher in its middle than near its faces, which a charged defect feels, and which the given edges average out. "], "members": [{"member": "F, 8.8 Å from the electrode's outer plane at interface 1, in the amorphous HfO₂", "note": "Its charge state is −1 in HSE06, LAK and r²SCAN.", "HSE06": -3.06, "LAK": -3.36, "r²SCAN": -3.3}, {"member": "H, 9.9 Å from the electrode's outer plane at interface 1, in the amorphous HfO₂", "note": "Its charge state is +1 in HSE06, LAK and r²SCAN. In HSE06 the bonding also changed over 5 Å from the defect (Ti21–O297), which is particular to this model, and the bands' shifts include that dipole.", "HSE06": -0.58, "LAK": -0.42, "r²SCAN": -0.5}, {"member": "O, 9.4 Å from the electrode's outer plane at interface 2, in the amorphous HfO₂", "note": "Its charge state is −2 in HSE06, LAK and r²SCAN. In HSE06 and r²SCAN the bonding also changed over 5 Å from the defect (5 bonds), which is particular to this model, and the bands' shifts include that dipole. Atoms there moved by up to 0.9 Å, so in another cell the energy could differ by half an eV or more. By a continuum model that is good to about a factor of two, with a charge of −2 its periodic copies raise the formation energy by roughly 0.2 eV, against a lone defect's between the same electrodes.", "HSE06": -0.6, "LAK": -0.91, "r²SCAN": -0.85}], "agreement": {"margin": 0.05, "all methods": {"on_each_member's_sign": {"agree": 3, "disagree": 0}, "on_each_pair's_order": {"agree": 2, "disagree": 0, "too_close_to_tell": 1}}, "LAK against HSE06": {"on_each_member's_sign": {"agree": 3, "disagree": 0}, "on_each_pair's_order": {"agree": 2, "disagree": 0, "too_close_to_tell": 1}, "mean_difference": -0.15, "mean_absolute_difference_as_percent_of_the_mean_size": 18.2, "mean_absolute_difference_in_changes_between_members_as_percent_of_their_mean_size": 19.0}, "r²SCAN against HSE06": {"on_each_member's_sign": {"agree": 3, "disagree": 0}, "on_each_pair's_order": {"agree": 2, "disagree": 0, "too_close_to_tell": 1}, "mean_difference": -0.137, "mean_absolute_difference_as_percent_of_the_mean_size": 13.4, "mean_absolute_difference_in_changes_between_members_as_percent_of_their_mean_size": 13.3}}}]}